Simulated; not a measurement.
{"title": "First ligand exchange, on hydroxylated monoclinic HfO₂(-111), with 2.3 terminal OH and 2.3 bridging OH per nm²: CoCp₂ binds at O–H and loses Cp as CpH", "sort": "first ligand exchange", "process": "Steps of this sort occur in a precursor's half-cycle of atomic layer deposition. These molecules and this surface are one of many combinations that were calculated for comparison, and need not be a working process.", "equation": "O–H* + CoCp₂ → O–Co(C₅H₅)* + CpH", "notation": "A star marks what is bound to the surface. Cp is cyclopentadienyl.", "surface": "hydroxylated monoclinic HfO₂(-111), with 2.3 terminal OH and 2.3 bridging OH per nm²", "molecules": ["CoCp₂, bis(cyclopentadienyl)cobalt", "CpH, cyclopentadiene"], "series": [{"series": "on several surfaces: CoCp₂ binds at X–H and loses Cp as CpH", "what_changes": "the surface", "here": "hydroxylated monoclinic HfO₂(-111), with 2.3 terminal OH and 2.3 bridging OH per nm²"}, {"series": "on hydroxylated monoclinic HfO₂(-111), with 2.3 terminal OH and 2.3 bridging OH per nm²: M(C₅H₅)₂ binds at O–H and loses Cp as CpH", "what_changes": "the central atom M", "here": "Co"}, {"series": "on hydroxylated monoclinic HfO₂(-111), with 2.3 terminal OH and 2.3 bridging OH per nm²: CoL₂ binds at O–H and loses L as HL", "what_changes": "the ligand L", "here": "Cp"}, {"series": "on hydroxylated monoclinic HfO₂(-111), with 2.3 terminal OH and 2.3 bridging OH per nm²: a precursor of Co binds at O–H and loses Cp as CpH", "what_changes": "the rest of the precursor", "here": "CoCp₂"}], "method": {"slab": "The slab was cut from the bulk crystal, with 3 trilayers, of which the lowest is held. Water was split on it, at places that were sought with the learned potential PET-MAD and ranked in r²SCAN+rVV10. Its back has the same ending, which is held too. The cell has r²SCAN+rVV10's own lattice constants. A terminal OH can lean over to bridge two Hf at almost no change of energy, so an adsorbate can move it. On the like face of ZrO₂ every OH is bridging. For this record DFT relaxed all but the 45 held atoms of the slab's 126 (Hf₃₆H₁₂O₇₈), in a periodic cell of 11.87 by 12.09 Å at 114° (1.31 nm²) that is 30 Å high.", "dft": "Plane-wave PAW DFT in our DFT code, with a cutoff of 540 eV (around which the plane waves fade out), the Γ point alone, Gaussian smearing of 0.01 eV and a dipole correction. Each gas is one molecule in a box, at the same cutoff. Structures were converged on r²SCAN+rVV10's own forces, to 0.03 eV/Å unless a doubt says otherwise, by our optimiser, in which a learned potential only chooses the next point. Each energy is then a single point with a search for lower electronic states, magnetic ones included. The values in HSE06-D3(BJ), rev-vdW-DF2 and RPBE are such single points on r²SCAN+rVV10's structures, and not those methods' own minima or saddles. RPBE has no dispersion term, so can put a state that dispersion binds, as it does a large adsorbed molecule, far too high.", "search": "Paths were searched with the potential PET-MAD (PET-MAD-S 1.6, learned from r²SCAN without spin), with D3(BJ) added. From 26 choices of reacting atoms it relaxed 219 poses with the bonds half made, tried to climb from 32 of them to saddles, and drove the bonds from 20 other starts, and found 45 paths, repeats included. The choices were of these sorts: at an OH bonded to one Hf, with that group's own hydrogen; at an OH bonded to two Hf, with that group's own hydrogen; at an OH bonded to two Hf, with the proton of a neighbour, an OH bonded to one Hf; at an OH bonded to one Hf, with the proton of a neighbour, an OH bonded to two Hf; at an O atom bonded to three Hf, with the proton of a neighbour, an OH bonded to two Hf; at an O atom bonded to three Hf, with the proton of a neighbour, an OH bonded to one Hf; at an OH bonded to one Hf, with that group's own hydrogen, from a start that also touches an O atom bonded to three Hf; at an OH bonded to two Hf, with that group's own hydrogen, from a start that also touches an OH bonded to one Hf; and 2 more. A second learned potential made 192 further searches for saddles and relaxed 200 poses of the adsorbed gas. The path that is given began as the second potential's proposal. 8 of the lowest paths were then tried in DFT. The record gives one that runs downhill from the gas if there is one, and otherwise the lowest, preferring those without side reactions. Each saddle has a negative curvature in DFT, and was followed down on both sides. A lower path, or another reaction altogether, may exist. Any barrier between the gas and the path's start wasn't searched for in DFT.", "zero_point_terms": "They are harmonic, from the vibrations of 18 atoms at and around the reacting bonds, with all the others held. Each is for r²SCAN+rVV10's own states, and needn't suit a method whose value is between others. None is given for a value whose free molecule isn't wholly among those atoms."}, "known_errors": ["This sort of step missed our check against measurements. Against 4 measured apparent activation energies, of silanes with silica's OH and of water with Al–CH₃, with zero-point terms added, r²SCAN+rVV10 was off by 0.27 eV on average (31% of their mean size), and too low in 2. On the same structures the error was 0.26 eV (30%) in HSE06-D3(BJ), 0.28 eV (33%) in rev-vdW-DF2, 0.48 eV (56%) in RPBE. Of 5 differences over 0.3 eV between those cases, r²SCAN+rVV10 had the right sign in 3, and was off by 0.45 eV (55%) on average. One reference was measured in supercritical CO₂, and one is our slope through two measured rates. No barrier of a metal precursor, or on a nitride, was checked. As a rough test of energies, one molecule's ligand exchanges in r²SCAN+rVV10 released this share of a whole cycle's measured heat, which includes the film's condensation: 72% for Al₂O₃.", "In 97 random steps of this kind, searched with one potential, a second search with twice the tries found a path more than 0.1 eV lower, or one with no barrier, in 16, where barriers averaged 0.9 eV. Three slower ones hadn't ended, and neither search can find a mechanism that wasn't among its routes.", "On our structures, mostly of non-metals, VASP's single points repeated 133 of r²SCAN+rVV10's barriers to 0.008 eV on average (1% of their mean size), and 159 reaction energies to 0.012 eV (1%). A finer k-mesh moved such values by under 0.01 eV on average (under 1%), and by 0.17 eV at most.", "Energies are electronic ones, extrapolated to no smearing, with no zero-point, thermal or entropy terms and no spin–orbit coupling. They hold for this slab and coverage, and the slab's size wasn't varied for this case."], "doubts": ["Some of these results are doubtful; see the notes after them."], "reacting_bonds": {"site_and_mechanism": "at an OH bonded to two Hf, with the proton of a neighbour, an OH bonded to one Hf", "bonds_to_form": ["H124–C138", "Co127–O115"], "bonds_to_break": ["O121–H124"], "pairs_that_the_search_drew_together": ["H118–O121"], "bonds_free_to_break_or_stay": ["Co127–C138", "Co127–C139", "Co127–C140", "Co127–C141", "Co127–C142", "O115–H118"]}, "outcome": "One saddle was found on the path.", "values": [{"quantity": "barrier", "definition": "The energy of the saddle less that of the adsorbed complex. The path itself starts 0.73 eV above the latter, and no barrier between those two was calculated.", "eV": {"r²SCAN+rVV10": 1.24, "HSE06-D3(BJ)": 1.2, "rev-vdW-DF2": 1.23, "RPBE": 1.59}, "agreement": "The slab's 3 methods with dispersion span 0.04 eV, or 3% of r²SCAN+rVV10's value.", "zero_point_term_to_add_eV": {"r²SCAN+rVV10": -0.15}}, {"quantity": "saddle's energy from the gas", "definition": "The energy of the saddle less that of the reactants apart. It's negative where the saddle lies below the gas's level.", "eV": {"r²SCAN+rVV10": 0.22, "HSE06-D3(BJ)": 0.17, "rev-vdW-DF2": 0.42, "RPBE": 1.86}, "agreement": "The slab's 3 methods with dispersion agree on the sign, and span 0.25 eV, or 114% of r²SCAN+rVV10's value. RPBE, without dispersion, has the same sign as r²SCAN+rVV10."}, {"quantity": "reverse barrier", "definition": "The energy of the saddle less that of the path's end.", "eV": {"r²SCAN+rVV10": 0.36, "HSE06-D3(BJ)": 0.32, "rev-vdW-DF2": 0.32, "RPBE": 0.56}, "agreement": "The slab's 3 methods with dispersion span 0.04 eV, or 11% of r²SCAN+rVV10's value.", "zero_point_term_to_add_eV": {"r²SCAN+rVV10": -0.12}}, {"quantity": "largest rise", "definition": "Each method's own largest rise from one state to a later one, between the reactants and the products, among the states that it calculated. In r²SCAN+rVV10 it's from the adsorbed complex to the saddle.", "eV": {"r²SCAN+rVV10": 1.24, "HSE06-D3(BJ)": 1.2, "rev-vdW-DF2": 1.53, "RPBE": 1.86}, "agreement": "The slab's 3 methods with dispersion span 0.33 eV, or 27% of r²SCAN+rVV10's value.", "zero_point_term_to_add_eV": {"r²SCAN+rVV10": -0.15}}, {"quantity": "adsorption energy", "definition": "The energy of the adsorbed complex less that of the reactants apart. It's negative where the gas binds, before it reacts. Only places near the reacting sites were searched.", "eV": {"r²SCAN+rVV10": -1.02, "HSE06-D3(BJ)": -1.03, "rev-vdW-DF2": -0.82, "RPBE": 0.26}, "agreement": "The slab's 3 methods with dispersion agree on the sign, and span 0.21 eV, or 21% of r²SCAN+rVV10's value. RPBE, without dispersion, has the opposite sign to r²SCAN+rVV10."}, {"quantity": "reaction energy", "definition": "The energy of the products apart less that of the reactants apart. It's negative where the step releases energy. The surface after was relaxed from this path's end, and may not be in its lowest form.", "eV": {"r²SCAN+rVV10": 0.09, "HSE06-D3(BJ)": -0.39, "rev-vdW-DF2": 0.72, "RPBE": 1.27}, "agreement": "The slab's 3 methods with dispersion disagree on the sign, and span 1.11 eV. RPBE, without dispersion, has the same sign as r²SCAN+rVV10."}, {"quantity": "reaction energy to the lowest product found", "definition": "The same equation's energy, to the lowest product of a separate search over sites and conformers, which a learned potential proposed and DFT relaxed. No path to that product was calculated. This case's series take this value. Its route or site, before it relaxed: at an OH bonded to one Hf, with that group's own hydrogen. In it O121 is bonded to Co127 and Hf97; Co127 is bonded to O121, O109, C131, C130, C129, C128 and C132. Its total moment in r²SCAN+rVV10 is 1.0 μB, unlike that of the surface after the step. It's the lower of the two in r²SCAN+rVV10, but in HSE06-D3(BJ) the product of the plain reaction energy lies lower.", "eV": {"r²SCAN+rVV10": -0.06, "HSE06-D3(BJ)": -0.17, "rev-vdW-DF2": 0.11, "RPBE": 0.78}, "agreement": "The slab's 3 methods with dispersion disagree on the sign, and span 0.28 eV. RPBE, without dispersion, has the opposite sign to r²SCAN+rVV10."}, {"quantity": "reaction energy before anything leaves", "definition": "The energy of the path's end less that of the reactants apart.", "eV": {"r²SCAN+rVV10": -0.15, "HSE06-D3(BJ)": -0.15, "rev-vdW-DF2": 0.1, "RPBE": 1.3}, "agreement": "The slab's 3 methods with dispersion disagree on the sign, and span 0.25 eV, or 167% of r²SCAN+rVV10's value. RPBE, without dispersion, has the opposite sign to r²SCAN+rVV10."}, {"quantity": "desorption energy of what leaves", "definition": "The energy of the products apart less that of the path's end. It includes the surface's relaxation afterwards, and no barrier to it was searched for.", "eV": {"r²SCAN+rVV10": 0.24, "HSE06-D3(BJ)": -0.24, "rev-vdW-DF2": 0.62, "RPBE": -0.02}, "agreement": "The slab's 3 methods with dispersion disagree on the sign, and span 0.86 eV, or 358% of r²SCAN+rVV10's value.", "zero_point_term_to_add_eV": {"r²SCAN+rVV10": -0.04}}], "rate_constants": {"about": "log₁₀ of rates in s⁻¹ over one saddle at one site, by harmonic transition-state theory. Each takes its method's energies, and r²SCAN+rVV10's quantum vibrations of the atoms that the zero-point terms cover, with those under 50 cm⁻¹ raised to that. The spread is that of the methods with dispersion. It isn't the whole error, since tunnelling, other paths, anharmonic motion and the other atoms' entropy are left out. None is given where a barrier is too low for the theory, or from a molecule that the method binds by under 3kT. They haven't been checked against measurements, and aren't rates of growth or etching.", "tables": [{"of": "From the adsorbed complex over the saddle. The molecule can desorb instead, so this doesn't rank gases by how readily they react.", "rates": [{"celsius": 100, "log10_per_second": {"r²SCAN+rVV10": -1.6, "HSE06-D3(BJ)": -1.1, "rev-vdW-DF2": -1.6, "RPBE": null}, "spread_in_decades": 0.5}, {"celsius": 200, "log10_per_second": {"r²SCAN+rVV10": 1.6, "HSE06-D3(BJ)": 2.0, "rev-vdW-DF2": 1.6, "RPBE": null}, "spread_in_decades": 0.4}, {"celsius": 300, "log10_per_second": {"r²SCAN+rVV10": 3.7, "HSE06-D3(BJ)": 4.0, "rev-vdW-DF2": 3.7, "RPBE": null}, "spread_in_decades": 0.3}, {"celsius": 400, "log10_per_second": {"r²SCAN+rVV10": 5.1, "HSE06-D3(BJ)": 5.4, "rev-vdW-DF2": 5.2, "RPBE": null}, "spread_in_decades": 0.3}]}, {"of": "Backwards from the path's end over the saddle. The molecule can desorb instead, so this doesn't rank gases by how readily they react.", "rates": [{"celsius": 100, "log10_per_second": {"r²SCAN+rVV10": 9.3, "HSE06-D3(BJ)": null, "rev-vdW-DF2": 9.9, "RPBE": null}}, {"celsius": 200, "log10_per_second": {"r²SCAN+rVV10": 10.0, "HSE06-D3(BJ)": null, "rev-vdW-DF2": 10.5, "RPBE": null}}, {"celsius": 300, "log10_per_second": {"r²SCAN+rVV10": 10.5, "HSE06-D3(BJ)": null, "rev-vdW-DF2": 10.9, "RPBE": null}}, {"celsius": 400, "log10_per_second": {"r²SCAN+rVV10": 10.8, "HSE06-D3(BJ)": null, "rev-vdW-DF2": 11.2, "RPBE": null}}]}]}, "notes": ["rev-vdW-DF2's values are less sure, since the program warned of the surface after the step (changed spin).", "In rev-vdW-DF2 the atoms' moments differ much from r²SCAN+rVV10's in the surface after the step.", "RPBE's values are less sure, since the program warned of the surface after the step (changed spin).", "In RPBE the atoms' moments differ much from r²SCAN+rVV10's in the surface after the step."], "states": {"about": "All of these are r²SCAN+rVV10's, unless a key names another method. An atom's number is its place in the cell, and a bonded neighbour is any atom within about 1.3 times the sum of the covalent radii, which at a saddle can be a mere contact. Energies count from the surface before the step, with any arriving gas far away. An imaginary wavenumber is from DFT's curvature along a direction that the optimiser's model gave, so its size is a lower limit. Stiff vibrations are the harmonic ones above 1300 cm⁻¹, of the atoms around the reacting bonds alone. Atoms' moments are Hirshfeld's. A slab's gap and edges are those of the whole thin slab at its k-points, surface states and underside included, so they aren't the material's own. Where a molecule has no bound empty level, its LUMO is a state of its box. The dipole is the whole cell's, and is positive where its positive end is on top.", "in_order": [{"state": "the surface before the step", "is": "a minimum", "lengths_Å": {"O121–H124": 0.96, "H118–O121": 1.74, "O115–H118": 0.99}, "stiff_vibrations_per_cm": [3172, 3842], "bonded_neighbours_Å": {"O115": "H118 0.99, Hf108 2.12, Hf92 2.17", "H118": "O115 0.99", "O121": "H124 0.96, Hf97 2.03", "H124": "O121 0.96"}, "bader_charges_e": {"O115": -1.32, "H118": 0.63, "O121": -1.25, "H124": 0.57}, "gap_eV": {"r²SCAN+rVV10": 4.86, "HSE06-D3(BJ)": 5.98}, "band_edges_from_the_vacuum_eV": {"r²SCAN+rVV10": {"highest_filled": -7.01, "lowest_empty": -2.15}, "HSE06-D3(BJ)": {"highest_filled": -7.74, "lowest_empty": -1.76}}, "dipole_e_Å": 0.01}, {"state": "the arriving gas", "is": "a molecule of CoC₁₀H₁₀", "lengths_Å": {"Co127–C138": 2.09, "Co127–C139": 2.07, "Co127–C140": 2.12, "Co127–C141": 2.06, "Co127–C142": 2.11}, "bonded_neighbours_Å": {"Co127": "10 C at 2.06 to 2.12", "C138": "H143 1.08, C142 1.41, C139 1.44, Co127 2.09", "C139": "H144 1.08, C140 1.41, C138 1.44, Co127 2.07", "C140": "H145 1.08, C139 1.41, C141 1.43, Co127 2.12", "C141": "H146 1.08, C140 1.43, C142 1.43, Co127 2.06", "C142": "H147 1.08, C138 1.41, C141 1.43, Co127 2.11"}, "bader_charges_e": {"Co127": 0.78, "C138": -0.12, "C139": -0.13, "C140": -0.1, "C141": -0.14, "C142": -0.1}, "moments_muB": {"molecule": 1.0, "Co127": 0.81}, "homo_lumo_gap_eV": {"r²SCAN+rVV10": 0.87, "HSE06-D3(BJ)": 2.43}}, {"state": "the adsorbed complex", "is": "a minimum off the path, the lowest that was found with the gas whole, which may lie at another site", "energy_eV": -1.02, "lengths_Å": {"Co127–C138": 2.05, "Co127–C139": 2.07, "Co127–C140": 2.08, "Co127–C141": 2.05, "Co127–C142": 2.17, "C142–Hf107": 2.69, "H147–Hf107": 2.74}, "bonded_neighbours_Å": {"Hf107": "O83 2.05, O96 2.06, O85 2.14, O116 2.17, O109 2.20, O114 2.21, C142 2.69", "Co127": "10 C at 2.05 to 2.17", "C138": "H143 1.08, C139 1.43, C142 1.44, Co127 2.05", "C139": "H144 1.08, C140 1.41, C138 1.43, Co127 2.07", "C140": "H145 1.08, C139 1.41, C141 1.43, Co127 2.08", "C141": "H146 1.08, C140 1.43, C142 1.44, Co127 2.05", "C142": "H147 1.08, C138 1.44, C141 1.44, Co127 2.17, Hf107 2.69", "H147": "C142 1.08"}, "bader_charges_e": {"Hf107": 2.7, "Co127": 0.79, "C138": -0.14, "C139": -0.09, "C140": -0.11, "C141": -0.15, "C142": -0.26, "H147": 0.08, "sum over the atoms from the gas": 0.1}, "moments_muB": {"cell": 1.0, "Co127": 0.79}, "gap_eV": {"r²SCAN+rVV10": 1.1, "HSE06-D3(BJ)": 2.58}, "dipole_e_Å": 0.45, "other_bonds_since_the_reactants": "Hf107–C142 formed"}, {"state": "the path's start", "is": "a minimum", "energy_eV": -0.29, "lengths_Å": {"H124–C138": 2.37, "Co127–O115": 1.89, "O121–H124": 0.98, "H118–O121": 0.97, "Co127–C138": 3.2, "Co127–C139": 3.68, "Co127–C140": 3.2, "Co127–C141": 2.2, "Co127–C142": 2.22, "O115–H118": 6.52}, "other_bonds_since_the_reactants": "Hf97–C142, Hf97–H147 and Hf107–O121 formed, and Hf97–O121 parted"}, {"state": "the saddle", "is": "a saddle", "energy_eV": 0.22, "lengths_Å": {"H124–C138": 1.35, "Co127–O115": 1.88, "O121–H124": 1.31, "H118–O121": 0.97, "Co127–C138": 3.27, "Co127–C139": 3.69, "Co127–C140": 3.19, "Co127–C141": 2.17, "Co127–C142": 2.17, "O115–H118": 6.49}, "angles_deg": {"O121–H124–C138": 173, "Co127–C138–H124": 133, "C138–Co127–O115": 112, "C139–Co127–O115": 120, "C140–Co127–O115": 110, "C141–Co127–O115": 88, "C142–Co127–O115": 91, "H118–O115–Co127": 66}, "imaginary_wavenumber_per_cm": 1008, "bonded_neighbours_Å": {"O115": "Co127 1.88, Hf92 2.06, Hf108 2.08", "H118": "O121 0.97", "O121": "H118 0.97, Hf107 2.13", "H124": "C138 1.35", "Co127": "O115 1.88, C130 2.02, C132 2.07, C129 2.08, C131 2.08, C128 2.08, C142 2.17, C141 2.17", "C138": "H143 1.09, H124 1.35, C139 1.45, C142 1.45", "C139": "H144 1.08, C140 1.37, C138 1.45", "C140": "H145 1.08, C139 1.37, C141 1.44", "C141": "H146 1.08, C142 1.41, C140 1.44, Co127 2.17", "C142": "H147 1.09, C141 1.41, C138 1.45, Co127 2.17"}, "bader_charges_e": {"O115": -1.27, "H118": 0.58, "O121": -1.21, "H124": 0.43, "Co127": 0.9, "C138": -0.17, "C139": -0.04, "C140": -0.04, "C141": -0.15, "C142": -0.18}, "moments_muB": {"cell": 1.0, "Co127": 0.87}, "gap_eV": {"r²SCAN+rVV10": 1.85, "HSE06-D3(BJ)": 3.33}, "dipole_e_Å": 0.38, "other_bonds_since_the_reactants": "Hf97–H147 and Hf107–O121 formed, and Hf97–O121 parted"}, {"state": "the path's end", "is": "a minimum", "energy_eV": -0.15, "lengths_Å": {"H124–C138": 1.1, "Co127–O115": 1.85, "O121–H124": 2.32, "H118–O121": 0.96, "Co127–C138": 3.13, "Co127–C139": 3.56, "Co127–C140": 3.1, "Co127–C141": 2.11, "Co127–C142": 2.04, "O115–H118": 6.55}, "bonded_neighbours_Å": {"O115": "Co127 1.85, Hf92 2.09, Hf108 2.10", "H118": "O121 0.96", "O121": "H118 0.96, Hf107 2.01", "H124": "C138 1.10", "Co127": "O115 1.85, C142 2.04, C130 2.07, C141 2.11, C128 2.11, C129 2.12, C131 2.12, C132 2.13", "C138": "H143 1.10, H124 1.10, C139 1.49, C142 1.50", "C139": "H144 1.08, C140 1.35, C138 1.49", "C140": "H145 1.08, C139 1.35, C141 1.46", "C141": "H146 1.08, C142 1.41, C140 1.46, Co127 2.11", "C142": "H147 1.08, C141 1.41, C138 1.50, Co127 2.04"}, "bader_charges_e": {"O115": -1.25, "H118": 0.56, "O121": -1.24, "H124": 0.12, "Co127": 0.94, "C138": 0.01, "C139": -0.04, "C140": -0.03, "C141": -0.12, "C142": -0.12}, "moments_muB": {"cell": 1.0, "Co127": 0.91}, "gap_eV": {"r²SCAN+rVV10": 2.1, "HSE06-D3(BJ)": 3.52}, "dipole_e_Å": 0.63, "other_bonds_since_the_reactants": "Hf107–O121 formed, and Hf97–O121 parted"}, {"state": "the surface after the step", "is": "a minimum", "lengths_Å": {"Co127–O115": 1.96, "H118–O121": 0.96, "O115–H118": 5.43}, "stiff_vibrations_per_cm": [3784], "bonded_neighbours_Å": {"O115": "Co127 1.96, Hf108 2.05, Hf92 2.08", "H118": "O121 0.96", "O121": "H118 0.96, Hf97 2.18, Hf107 2.29", "Co127": "O115 1.96, O110 2.07, C130 2.14, C129 2.18, C131 2.24, C128 2.29, C132 2.34"}, "bader_charges_e": {"O115": -1.29, "H118": 0.56, "O121": -1.26, "Co127": 1.11}, "moments_muB": {"cell": 3.0, "Co127": 2.45}, "gap_eV": {"r²SCAN+rVV10": 1.47, "HSE06-D3(BJ)": 3.35}, "band_edges_from_the_vacuum_eV": {"r²SCAN+rVV10": {"highest_filled": -5.03, "lowest_empty": -3.56}, "HSE06-D3(BJ)": {"highest_filled": -5.79, "lowest_empty": -2.44}}, "dipole_e_Å": 0.09, "other_bonds_since_the_reactants": "Hf107–O121 and O110–Co127 formed"}, {"state": "the leaving gas", "is": "a molecule of C₅H₆", "lengths_Å": {"H124–C138": 1.1}, "bonded_neighbours_Å": {"H124": "C138 1.10", "C138": "H124 1.10, H143 1.10, C142 1.50, C139 1.50", "C139": "H144 1.08, C140 1.35, C138 1.50", "C140": "H145 1.08, C139 1.35, C141 1.46", "C141": "H146 1.08, C142 1.35, C140 1.46", "C142": "H147 1.08, C141 1.35, C138 1.50"}, "bader_charges_e": {"H124": 0.03, "C138": 0.02, "C139": -0.05, "C140": -0.04, "C141": -0.04, "C142": -0.05}, "homo_lumo_gap_eV": {"r²SCAN+rVV10": 4.15, "HSE06-D3(BJ)": 5.0}}]}, "structures": {"about": "Positions in Å of the reacting groups and the atoms that hold them, with the vacuum along +z. The slab is periodic in its plane, so two bonded atoms may be printed a cell apart. The minima and saddles are r²SCAN+rVV10's.", "the path's start": "Hf92 7.69 5.37 14.55; Hf97 8.29 9.31 14.66; Hf107 11.27 10.83 15.15; Hf108 5.03 7.13 15.12; O115 6.70 6.33 16.04; H118 10.13 11.71 17.40; O121 10.71 10.94 17.32; H124 10.27 10.20 17.79; Co127 6.43 7.04 17.77; C128 4.39 6.96 18.11; C129 4.98 7.97 18.90; C130 5.98 7.37 19.73; C131 5.96 5.96 19.50; C132 5.02 5.71 18.49; H133 3.52 7.08 17.48; H134 4.76 9.03 18.84; H135 6.66 7.91 20.38; H136 6.62 5.24 19.95; H137 4.85 4.75 18.01; C138 7.98 9.80 18.24; C139 8.90 9.36 19.21; C140 9.25 8.03 18.93; C141 8.55 7.61 17.78; C142 7.78 8.75 17.32; H143 7.49 10.77 18.21; H144 9.24 9.93 20.06; H145 9.95 7.42 19.49; H146 8.79 6.72 17.21; H147 7.03 8.75 16.54", "the saddle": "Hf92 7.70 5.36 14.54; Hf97 8.30 9.31 14.59; Hf107 11.22 10.84 15.24; Hf108 5.03 7.13 15.12; O115 6.69 6.32 16.06; H118 10.08 11.70 17.38; O121 10.32 10.79 17.16; H124 9.43 10.07 17.79; Co127 6.48 6.93 17.83; C128 4.43 6.97 18.15; C129 5.05 8.02 18.87; C130 6.02 7.42 19.74; C131 5.94 6.00 19.60; C132 4.99 5.72 18.60; H133 3.59 7.10 17.48; H134 4.87 9.07 18.75; H135 6.73 7.95 20.36; H136 6.56 5.28 20.11; H137 4.76 4.75 18.19; C138 8.44 9.47 18.48; C139 9.20 8.77 19.49; C140 9.34 7.46 19.14; C141 8.63 7.22 17.92; C142 8.01 8.44 17.55; H143 7.82 10.33 18.71; H144 9.65 9.25 20.36; H145 9.93 6.71 19.66; H146 8.79 6.36 17.28; H147 7.43 8.63 16.65", "the path's end": "Hf92 7.71 5.36 14.53; Hf97 8.29 9.33 14.58; Hf107 11.20 10.86 15.29; Hf108 5.03 7.14 15.11; O115 6.66 6.27 16.10; H118 10.19 11.62 17.49; O121 10.43 10.76 17.15; H124 9.73 9.05 18.55; Co127 6.48 6.76 17.87; C128 4.39 7.00 18.05; C129 5.05 8.06 18.72; C130 5.87 7.47 19.71; C131 5.67 6.05 19.70; C132 4.77 5.76 18.66; H133 3.60 7.13 17.31; H134 4.96 9.11 18.50; H135 6.55 8.00 20.37; H136 6.18 5.34 20.33; H137 4.48 4.78 18.33; C138 8.83 8.53 18.93; C139 9.12 7.63 20.09; C140 8.91 6.34 19.75; C141 8.47 6.26 18.36; C142 8.35 7.57 17.87; H143 8.13 9.34 19.17; H144 9.45 7.99 21.06; H145 9.06 5.49 20.40; H146 8.58 5.38 17.75; H147 8.46 7.81 16.82"}, "notes_on_the_results": {"doubts": ["The path's start lies 0.73 eV above the adsorbed complex. No path up to it was converged, so a higher saddle may lie there. Or a much easier way may start from that complex.", "The total spin changes between the path's end and the products apart. The crossing between the spin states wasn't calculated, and may lie higher or slow the step.", "The path starts where O115–H118, Co127–C138, Co127–C139 and Co127–C140 parted already. No path up to there was converged, so a higher saddle may come first.", "In the adsorbed complex, from which the barrier counts, the gas is bonded to Hf107 and not to the reacting site. It binds there by 1.02 eV in r²SCAN+rVV10, so much of that value may be its release, and not the reaction's own barrier.", "The program warned of the electronic state or energy of the surface after the step (changed spin)."]}, "run_times": ["search for the step's paths with the learned potential PET-MAD and D3(BJ) (147 atoms): 6,021 s on 16 vCPUs (Intel Xeon).", "first guesses at the step's saddles with the learned potential PET-MAD and D3(BJ) (147 atoms): 778 s on 16 vCPUs (AMD EPYC).", "searches for saddles and their ends with a learned potential, and not DFT, 3 runs (147 atoms): 21 to 554 s each on one shared H100.", "turning groups about their bonds, with no energies: 3 s on 4 vCPUs (AMD EPYC).", "relaxations with a learned potential, and not DFT, 2 runs (136 to 147 atoms): 35 to 42 s each on one shared H100.", "checks of the proposed structures with the learned potential PET-MAD and D3(BJ), 2 runs (147 atoms): 41 to 3,075 s each on 8 vCPUs (AMD EPYC, Intel Xeon).", "r²SCAN+rVV10 relaxation in our DFT code, with the learned potential PET-MAD choosing the steps, 11 runs (126 to 147 atoms): 46 to 2,190 s each on 16 vCPUs (AMD EPYC, AMD EPYC 9755, Intel Xeon).", "r²SCAN+rVV10 single point in our DFT code, with a search for lower electronic states, 14 runs (126 to 147 atoms): 105 to 1,725 s each on 16 vCPUs (AMD EPYC, AMD EPYC 9755, Intel Xeon).", "r²SCAN+rVV10 relaxation of a molecule in our DFT code, with the learned potential PET-MAD choosing the steps (21 atoms): 61 s on 16 vCPUs (AMD EPYC).", "r²SCAN+rVV10 single point of a molecule in our DFT code, with a search for lower electronic states (21 atoms): 43 s on 16 vCPUs (Intel Xeon).", "r²SCAN+rVV10 search for saddles and their ends in our DFT code, with the learned potential PET-MAD choosing the steps, 3 runs (147 atoms): 18,493 to 24,121 s each on 16 vCPUs (Intel Xeon).", "search for the lowest product with the learned potential PET-MAD and D3(BJ) (147 atoms): 662 s on 16 vCPUs (AMD EPYC).", "r²SCAN+rVV10 relaxation of a molecule in our DFT code, with the learned potential PET-MAD choosing the steps, 2 runs (11 atoms): 28 to 42 s each on 8 vCPUs (AMD EPYC).", "r²SCAN+rVV10 single point of a molecule in our DFT code, with a search for lower electronic states, 2 runs (11 atoms): 53 to 78 s each on 8 vCPUs (AMD EPYC, AMD EPYC 9755).", "rev-vdW-DF2 single point in our DFT code, with a search for lower electronic states, 2 runs (126 to 136 atoms): 72 to 98 s each on 16 vCPUs (AMD EPYC).", "RPBE single point in our DFT code, with a search for lower electronic states, 2 runs (126 to 136 atoms): 60 to 80 s each on 16 vCPUs (AMD EPYC).", "HSE06-D3(BJ) single point in our DFT code, with a search for lower electronic states (136 atoms): 31 s on one H100.", "ωB97M-V single point in our DFT code, with a search for lower electronic states (136 atoms): 78 s on one H100.", "rev-vdW-DF2 single point of a molecule in our DFT code, with a search for lower electronic states (21 atoms): 41 s on 16 vCPUs (AMD EPYC).", "RPBE single point of a molecule in our DFT code, with a search for lower electronic states (21 atoms): 24 s on 16 vCPUs (AMD EPYC).", "HSE06-D3(BJ) single point of a molecule in our DFT code, with a search for lower electronic states (21 atoms): 21 s on one H200.", "rev-vdW-DF2 single point of a molecule in our DFT code, with a search for lower electronic states (11 atoms): 33 s on 8 vCPUs (AMD EPYC 9755).", "RPBE single point of a molecule in our DFT code, with a search for lower electronic states (11 atoms): 10 s on 8 vCPUs (AMD EPYC 9755).", "HSE06-D3(BJ) single point of a molecule in our DFT code, with a search for lower electronic states (11 atoms): 28 s on 8 vCPUs (AMD EPYC 9755).", "HSE06-D3(BJ) single point in our DFT code, with a search for lower electronic states (126 atoms): 18 s on one H200.", "rev-vdW-DF2 single points on 4 structures in our DFT code, with a search for lower electronic states (147 atoms): 650 s on 16 vCPUs (AMD EPYC).", "RPBE single points on 4 structures in our DFT code, with a search for lower electronic states (147 atoms): 693 s on 16 vCPUs (Intel Xeon).", "HSE06-D3(BJ) single points on 4 structures in our DFT code, with a search for lower electronic states (147 atoms): 122 s on one H100.", "r²SCAN+rVV10 force constants by finite differences in our DFT code, 6 runs (21 to 147 atoms): 457 to 5,199 s each on 16 vCPUs (AMD EPYC, Intel Xeon).", "r²SCAN+rVV10 force constants by finite differences in our DFT code (11 atoms): 527 s on 8 vCPUs (Intel Xeon)."]}